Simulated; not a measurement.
{"formula": "CaNpO2Br", "space_group": "P2_1/m", "property": "magnetic ground state among collinear orders", "method": {"name": "r²SCAN", "program": "dft", "known_error": "On compounds of Ce, Yb and the actinides in our tests, it told rightly whether a magnet has a net moment or is an antiferromagnet in 29 of 41, and gave moments to 30 of 43 that have no magnetic order."}, "notes": ["The moments are spins alone, and a site's is that within a sphere whose radius is about 0.4 of its atom's shortest bond.", "A label such as O1 counts that element's sites, in the structure's order.", "The values with spin–orbit coupling rest on a further run, with no atom moved and the spins started along c. All the others leave it out. A small change in an actinide's spin doesn't show that the coupling matters little.", "A partly filled 5f shell has several states in r²SCAN, and a calculation can end in one that is up to 0.1 eV per atom above the lowest, with another gap and another ranking of the magnetic orders.", "The moments on neptunium are the spins alone, without the orbital moment, which opposes the spin and is usually as large or larger. The real moments on neptunium, and their order, may be quite different, or they may vanish.", "r²SCAN puts the filled 5f levels of neptunium too high and the empty ones too low, so the real gap may be much wider than r²SCAN's, as it was by 1.5 to 2 eV in our tests of three dioxides.", "With spin–orbit coupling a gap in r²SCAN is usually too narrow, so it needn't be nearer the real one than the gap without."], "caution": "Some of these results are doubtful; see the notes after them.", "structure": {"cell": {"a": 6.731, "b": 4.162, "c": 7.9, "beta": 103.02}, "sites": [["Ca", "2e", 0.1456, 0.25, 0.4053], ["Np", "2e", 0.1704, 0.25, 0.9014], ["O", "2e", 0.9788, 0.25, 0.1108], ["O", "2e", 0.9936, 0.25, 0.6346], ["Br", "2e", 0.5321, 0.25, 0.2573]], "relaxed_in": "r²SCAN", "starting_structure": "a calculated one from the Open Quantum Materials Database"}, "values": {"magnetic_order": "antiferromagnetic", "kind_of_order_is_decided_in_this_method": true, "net_moment_μB_per_formula_unit": 0.0, "site_moments_μB": {"Np": [3.14, -3.14], "O1": [0.03, -0.03]}, "with_spin_orbit": {"sizes_of_spin_moments_μB": {"Np": 3.0}}, "without_it_on_the_same_k_points": {"sizes_of_spin_moments_μB": {"Np": 3.14}}, "list_of_orders": [{"order": "the ground state's order (spins opposed in none of the Np–Np pairs at 3.68 Å, none at 4.23 Å, all at 4.85 Å and all at 6.57 Å)", "energy_meV_per_magnetic_atom": -7.1}, {"order": "spins opposed in none of the Np–Np pairs at 3.68 Å, none at 4.23 Å, all at 4.85 Å and none at 6.57 Å", "energy_meV_per_magnetic_atom": -7.1}, {"order": "spins opposed in half of the Np–Np pairs at 3.68 Å, all at 4.23 Å, half at 4.85 Å and half at 6.57 Å", "energy_meV_per_magnetic_atom": -0.7}, {"order": "parallel spins", "energy_meV_per_magnetic_atom": 0}, {"order": "spins opposed in all of the Np–Np pairs at 3.68 Å, none at 4.23 Å, none at 4.85 Å and all at 6.57 Å", "energy_meV_per_magnetic_atom": 0.6}]}, "ground_state": {"method": "r²SCAN", "program": "dft", "energy_above_hull_meV_per_atom": 26}, "notes_on_the_results": {"notes": ["By their coarse meshes of k-points, the list's energies can be several meV off.", "Spins are parallel out to 4.16 Å, and opposed in all of the Np–Np pairs at 4.83 Å and in all at 6.58 Å. The spins form (1 0 −1) layers 2.6 to 3.0 Å apart, two up and two down.", "This is the lowest state found from ten collinear starts. The list's distances and energies, per Np, are from rougher runs with fewer k-points, on the structure to which parallel spins first relaxed. With the two compared states relaxed and with the full k-points, this state lies 7.4 meV per Np below parallel spins. The list leaves out further states, from +0.1 up."]}}